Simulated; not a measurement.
{"formula": "FeCo3", "space_group": "Pm-3m", "property": "plasma frequency and Fermi velocity", "method": {"name": "r²SCAN", "program": "The DFT code and BoltzTraP2 26.3.1", "known_error": "In our tests on 28 metals, its plasma frequencies missed the measured ones by 13% in the median and were mostly too high, most of all in the magnets Fe and FeSn, at 1.7 and 2.6 times the measured."}, "notes": ["BoltzTraP2 interpolated the bands from 1012 irreducible k-points. The sums over the Fermi surface are at 300 K, without spin–orbit coupling. The plasma frequency is Drude's, unscreened. All electrons are taken to have one mean free path λ, which isn't calculated. Correlations that make electrons heavier are left out.", "These are the figures of the magnetic order that is given, and can change much with that order.", "The remaining notes are on the crystal's structure and ground state.", "r²SCAN puts the magnetic metals Cr, Fe and Co too low in energy beside many of their compounds, so one that has been made can seem unstable, most of all where that element is among its competing phases.", "r²SCAN can give a metal moments that are too large, or that the real one lacks, and can choose the wrong order."], "structure": {"cell": {"a": 3.536}, "sites": [["Fe", "1a", 0, 0, 0], ["Co", "3c", 0, 0.5, 0.5]], "relaxed_in": "r²SCAN", "starting_structure": "a calculated one from the Materials Project"}, "values": {"plasma_frequency_eV": 7.18, "rms_fermi_velocity_1e5_m_per_s": 6.39, "resistivity_times_mean_free_path_1e-16_ohm_m2": 7.28, "spin_polarisation_of_current_percent": 49}, "ground_state": {"method": "r²SCAN", "program": "dft", "energy_above_hull_meV_per_atom": 97, "magnetic_order": "ferromagnetic"}, "notes_on_the_results": {"notes": ["The mean plasma frequency is 6.21 eV for the majority spin and 3.62 eV for the minority spin, which add in squares. In these sums the two spins have 0.13 and 0.40 states per eV and atom, with root-mean-square velocities of 11.2 and 3.70 × 10⁵ m/s. With one relaxation time, the current's spin polarisation is 49%, in favour of the majority spin."]}, "run_times": {"this_property": ["r²SCAN single point with band energies, 6 runs (4 atoms, 4,394 k-points, spin-polarised): from 19 s (bands at 70 k-points) to 25 s (bands at 320 k-points) on 4 vCPUs (AMD EPYC), summing to 2.2 min.", "r²SCAN single point with band energies, 2 runs (4 atoms, 4,394 k-points, bands at 506 k-points, spin-polarised): 9 to 10 s each on 16 vCPUs (AMD EPYC).", "BoltzTraP2, band interpolation and Boltzmann transport, 4 runs (4 atoms): from 22 s (10 bands, 70 irreducible k-points) to 35 s (11 bands, 1,012 irreducible k-points) on 4 vCPUs (Intel Xeon), summing to 1.8 min.", "Together these used 21 vCPU-minutes."]}}